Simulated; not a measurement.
{"kind": "the pinning of a ferroelectric domain wall by a point defect", "material": "GaN", "phase": "wurtzite (P6₃mc), whose non-polar parent has flat hexagonal layers. That phase is assumed, and needn't be the stable one, nor switch in practice", "condition": "on its own relaxed lattice", "wall": "180° wall on (21-30), an IDB* with a kink every 2½ cells, whose step moves those kinks", "defect": "Mg in place of Ga paired with Hf in place of Ga, neutral", "site": "at (0.333, 0.667, 0) and (−0.667, −0.333, 0) of the non-polar parent's cell", "method": "Plane-wave PAW DFT at 0 K, with no applied field and no zero-point energy, in our DFT code, whose builds are named with the runs below. The main method is r²SCAN+rVV10, on whose forces the structures were relaxed. The periodic cell has 216 sites and two walls, and is 28 Å long. Its vectors are held at the clean cell's, midway through a step. The defect repeats every 8.4 Å along the wall, one to 87 Å², and every energy is for that area. One wall was put at 8 places, 1.0 Å apart. At each, the defect began on its own site, wherever the switching had carried that, and its diffusion wasn't searched. Deep in a domain the defect lies 8.5 Å or more from either wall. Each time DFT relaxed it, the learned potential PET-MAD then relaxed 11 shaken copies, and DFT tried the lowest other forms that it found, and those from the wall's other places, if any. A wall's stated distance leaves out any slide or lean of under a fifth of a step. At its lowest place, the host's moves and any empty site count from a clean cell whose wall lies only about there, which can shift them by 0.1 Å or more. A climbing elastic band joins each place to the next. It began on the clean wall's path, and on another too where PET-MAD found a lower one from other orders of the moving rows. The values in r²SCAN, PBEsol, LDA and HSE06 are single points on the main method's structures, stretched to each one's own lattice, which tend to agree better than separate relaxations would. Our DFT code's energies are on a shifted 2×2×1 k-mesh, at a cutoff of 540 eV (510 in HSE06). Its search for lower electronic states was on for each of those points, which were closed shells, without spin.", "numerical_checks": "For 55 cases in AlN, GaN and ZnO, a cell of 1.5 or 2 times the area, with longer columns, changed 54 bindings by 0.012 eV on average (7% of their mean size, and 0.15 eV at most, though some under 0.04 eV rose by half or more), and one by 0.22 eV, or 46% (GaN's N vacancy with a charge of +3, which took another form in the wider cell). But the barrier through the defect, less the clean wall's, fell in 46 of the 47 that have one, on average by about 100% of its mean size, and in nine enough to change its sign. For three defects in PbTiO₃, at 2.25 times the area, those two changes were 27% and 87%. For six at HfO₂'s Pbca wall, at twice the area, they were 7% and 104%, and for a charged vacancy the second changed sign. At another of HfO₂'s (010) walls three bindings fell by 8 to 38%, most for a charged vacancy that had held the wall partway through a step. So barriers, and such bindings, hold only for the cell that is named. Other walls of fluorites, and the niobates, hadn't been compared so. In 16 cases VASP's bindings on the same structures differed by 4% on average. Three times as many shaken copies changed none of 15 defects in AlN, HfO₂ and PbTiO₃ by over 1 meV, but shakes can miss a lower form altogether. Only fluorites can have had such starts, and the method says if they did. ", "series": ["The 180° wall on (21-30), an IDB* with a kink every 2½ cells, whose step moves those kinks, in GaN, on its own relaxed lattice, with a defect at (0.333, 0.667, 0) and (−0.667, −0.333, 0) of the non-polar parent's cell, in a supercell of 216 sites, changing the defect"], "lab_check": "No measured barrier or binding energy was found, nor any directly measured wall energy, so those are unchecked. The main method met five of six marks on walls' structure and gap, which were set beforehand. At GaN's (10-10) wall one domain's Ga layers lie 7.5 pm along c from the other's N layers, against a measured 8 ± 1 (7% less), and the wall expands by 4.7 pm, against 0 ± 4, which is the miss (1.7% of the planes' spacing; Labat et al., doi:10.1021/acsnano.5b03857). That plane is lower than (11-20), as is seen. The gap there is unchanged within 0.4%, where luminescence suggests a fall of 0.55% (arXiv:1607.04036). That met its mark only barely, so small changes of a gap shouldn't be trusted. In GaN with 31% Sc, the steps between facing columns are 2% larger for the metals, and 15% smaller for N, than those imaged in a film that its authors modelled at that share (arXiv:2312.08645).", "frame": "The wall lies in the xy plane, with the domain A above it and B below, and a step moves it upwards, so that B grows. From the non-polar parent, A's cations are shifted against its anions towards +x, and B's towards −x, and at a 90° wall both towards +z as well. A row is a line of atoms along x.", "meanings": "The binding energy is how far the lowest of the wall's places lies below the defect deep in the domain that it prefers. It's about zero or negative for a defect that repels the wall. The highest climb is the largest rise from any place to a later one as the wall passes, where steps beyond those calculated are taken to have the clean barrier.", "binding_energy_eV": {"r²SCAN+rVV10": 0.135, "r²SCAN": 0.128, "PBEsol": 0.128, "LDA": 0.14, "HSE06": 0.123}, "energy_deep_in_B_less_that_deep_in_A_eV": {"r²SCAN+rVV10": 0.0, "r²SCAN": 0.0, "PBEsol": 0.0, "LDA": 0.0, "HSE06": 0.0}, "clean_wall's_barrier_eV": {"r²SCAN+rVV10": 1.138, "r²SCAN": 1.135, "PBEsol": 1.095, "LDA": 1.146, "HSE06": 1.137}, "highest_climb_to_pass_the_defect_upwards_and_downwards_eV": {"r²SCAN+rVV10": [1.347, 1.273], "r²SCAN": [1.343, 1.263], "PBEsol": [1.298, 1.223], "LDA": [1.351, 1.286], "HSE06": [1.349, 1.26]}, "agreement": "The methods agree on the sign of the defect's binding energy to the wall, and span 12% of the largest value. The methods agree on the sign of the highest climb to pass the defect, in the harder direction, less the clean wall's barrier, and span 5% of the largest value.", "as_the_wall_passes": {"states": ["defect deep in A", "wall 4.0 Å below the pair's middle", "top of band 1", "wall 2.9 Å below the pair's middle", "top of band 2", "wall 1.9 Å below the pair's middle", "top of band 3", "wall 0.9 Å below the pair's middle", "top of band 4", "wall 0.2 Å above the pair's middle", "top of band 5", "wall 1.2 Å above the pair's middle", "top of band 6", "wall 2.3 Å above the pair's middle", "top of band 7", "wall 3.3 Å above the pair's middle", "defect deep in B"], "energies_eV": {"r²SCAN+rVV10": [0.0, -0.022, 1.082, -0.044, 1.098, -0.095, 0.808, -0.037, 0.97, -0.135, 1.024, -0.054, 1.016, -0.048, 1.212, 0.07, 0.0], "r²SCAN": [0.0, -0.023, 1.087, -0.036, 1.103, -0.086, 0.824, -0.028, 0.974, -0.128, 1.028, -0.047, 1.026, -0.041, 1.215, 0.071, 0.0], "PBEsol": [0.0, -0.023, 1.031, -0.047, 1.053, -0.097, 0.775, -0.038, 0.934, -0.128, 0.987, -0.049, 0.981, -0.04, 1.17, 0.072, 0.0], "LDA": [0.0, -0.021, 1.071, -0.06, 1.091, -0.11, 0.8, -0.049, 0.973, -0.14, 1.027, -0.059, 1.011, -0.052, 1.21, 0.074, 0.0], "HSE06": [0.0, -0.022, 1.087, -0.041, 1.101, -0.09, 0.811, -0.031, 0.981, -0.123, 1.037, -0.041, 1.038, -0.037, 1.226, 0.074, 0.0]}}, "in_r²SCAN+rVV10": {"clean_wall_energy_mJ_per_m2": 390, "single_domain": {"lattice_Å": {"a": 3.177, "c": 5.174}, "change_of_polarisation_as_the_wall_passes_by_Berry_phases_µC_per_cm2": 268.4}, "deep_in_A": {"Mg in place of Ga": {"distances_to_the_nearest_counter_ions_Å": [2.0, 2.02, 2.04, 2.06, 3.21], "Bader_charge": 1.7}, "Hf in place of Ga": {"distances_to_the_nearest_counter_ions_Å": [1.99, 2.04, 2.05, 2.05, 3.16], "Bader_charge": 2.33}, "from_the_first_part_to_the_second_Å": [-0.01, 0.63, -3.2], "furthest_move_of_a_host_atom": "N, by 0.12 Å"}, "deep_in_B": {"Mg in place of Ga": {"distances_to_the_nearest_counter_ions_Å": [2.0, 2.02, 2.04, 2.06, 3.21], "Bader_charge": 1.7}, "Hf in place of Ga": {"distances_to_the_nearest_counter_ions_Å": [1.98, 2.04, 2.05, 2.05, 3.16], "Bader_charge": 2.33}, "from_the_first_part_to_the_second_Å": [0.01, 0.63, -3.2], "furthest_move_of_a_host_atom": "N, by 0.13 Å"}, "at_the_lowest_of_the_wall's_places": {"Mg in place of Ga": {"distances_to_the_nearest_counter_ions_Å": [1.99, 2.01, 2.05, 2.08, 3.2], "Bader_charge": 1.7}, "Hf in place of Ga": {"distances_to_the_nearest_counter_ions_Å": [1.97, 2.02, 2.05, 2.05, 3.16], "Bader_charge": 2.33}, "from_the_first_part_to_the_second_Å": [-0.68, 0.62, -3.28], "furthest_move_of_a_host_atom": "N, by 0.13 Å"}}, "from_the_last_filled_level_to_the_first_empty_one_on_the_k-mesh_deep_in_A_deep_in_B_and_at_the_lowest_place_eV": {"r²SCAN+rVV10": [3.21, 3.22, 3.21], "HSE06": [4.04, 4.04, 4.03], "with_the_walls_and_no_defect": {"r²SCAN+rVV10": 3.39, "HSE06": 4.23}}, "structure_in_r²SCAN+rVV10": {"about": "The atoms within 3.9 Å of the first-named part of the defect at the lowest of the wall's places, in Å from it.", "atoms": ["Mg 0.000 0.000 0.000", "N -0.658 -1.263 1.394", "N -0.650 1.879 0.267", "N -0.030 -0.666 -1.933", "N 2.079 0.001 -0.073", "Ga 1.941 -0.624 -1.853", "Ga 0.007 -0.618 3.056", "Ga -2.560 -1.210 1.318", "Ga 0.009 2.401 1.998", "Ga -2.557 1.805 0.255", "Ga 0.006 -2.988 0.990", "Ga 2.607 -1.198 1.301", "Ga 2.615 1.782 0.263", "N -3.203 0.007 -0.055", "Ga 0.026 3.059 -1.037", "Ga -0.676 -2.406 -2.253", "Hf -0.675 0.621 -3.280", "N -0.623 1.194 3.390", "N 1.964 -0.604 3.042", "N 1.965 2.400 1.994", "N 1.958 -3.000 0.963", "N -0.616 -3.590 -0.749", "N 1.997 3.009 -1.100", "Ga -3.305 -0.635 -1.870", "N -0.046 2.509 -2.933"]}, "run_times": ["r²SCAN+rVV10 relaxation of the unit cell in our DFT code, with starts or steps proposed by the learned potential PET-MAD, and its Berry phases (4 atoms): 25 s on 8 vCPUs (AMD EPYC).", "r²SCAN+rVV10 relaxations and elastic bands of a clean wall in our DFT code, with starts or steps proposed by the learned potential PET-MAD (108 atoms): 1,706 s on 8 vCPUs (AMD EPYC).", "r²SCAN+rVV10 single points in our DFT code, with a search for lower electronic states (108 atoms): 219 s on 8 vCPUs (AMD EPYC).", "r²SCAN+rVV10 relaxations and elastic bands of the clean wall in the defect's cell, in our DFT code, with starts or steps proposed by the learned potential PET-MAD (216 atoms): 3,558 s on 32 vCPUs (AMD EPYC).", "r²SCAN+rVV10 relaxations of the defect with the wall at one place, in our DFT code, with starts or steps proposed by the learned potential PET-MAD, 10 runs (216 atoms): 203 to 518 s each on 16 vCPUs (AMD EPYC, Intel Xeon).", "r²SCAN+rVV10 relaxations in our DFT code, where the defect's forms at the wall's places differed, from each other's: 8 s on 16 vCPUs (AMD EPYC).", "r²SCAN+rVV10 elastic bands of one step of the wall, in our DFT code, with starts or steps proposed by the learned potential PET-MAD, 7 runs (216 atoms): 1,154 to 3,519 s each on 16 vCPUs (AMD EPYC, Intel Xeon).", "r²SCAN+rVV10 single points in our DFT code, with a search for lower electronic states, 2 runs (216 atoms): 608 to 3,471 s each on 16 vCPUs (AMD EPYC, Intel Xeon).", "r²SCAN relaxation of the unit cell in our DFT code, with starts or steps proposed by the learned potential PET-MAD, and its Berry phases (4 atoms): 25 s on 8 vCPUs (AMD EPYC).", "r²SCAN single points in our DFT code, with a search for lower electronic states, 2 runs (216 atoms): 405 to 5,048 s each on 16 vCPUs (AMD EPYC, Intel Xeon).", "PBEsol relaxation of the unit cell in our DFT code, with starts or steps proposed by the learned potential PET-MAD, and its Berry phases (4 atoms): 22 s on 8 vCPUs (AMD EPYC).", "PBEsol single points in our DFT code, with a search for lower electronic states, 2 runs (216 atoms): 394 to 914 s each on 16 vCPUs (AMD EPYC, Intel Xeon).", "LDA relaxation of the unit cell in our DFT code, with starts or steps proposed by the learned potential PET-MAD, and its Berry phases (4 atoms): 28 s on 8 vCPUs (AMD EPYC).", "LDA single points in our DFT code, with a search for lower electronic states, 2 runs (216 atoms): 319 to 1,203 s each on 16 vCPUs (AMD EPYC, Intel Xeon).", "HSE06 relaxation of the unit cell in our DFT code, with starts or steps proposed by the learned potential PET-MAD (4 atoms): 28 s on 8 vCPUs (AMD EPYC).", "HSE06 single points in our DFT code, with a search for lower electronic states (216 atoms): 190 s on one H200.", "HSE06 single points in our DFT code, with a search for lower electronic states (216 atoms): 12,055 s on 32 vCPUs (AMD EPYC)."]}